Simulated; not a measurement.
{"formula": "Sc2Ti4In3C3", "space_group": "C2/c", "property": "relaxed structure and formation energy", "method": {"name": "r²SCAN", "program": "dft", "known_error": "On alloys and other crystals with few anions or none in our tests, it missed measured formation enthalpies by 0.05 eV per atom and volumes by 1.5% on average. Its competing phases and elements may have used any of our builds. Put on one zero, their energies agreed within 0.13 meV per atom in nine of ten, but about one magnetic run in fifty ended in another state."}, "notes": ["A learned potential took the relaxation's first steps, and DFT finished it. No distortion of lower symmetry was looked for, except any that an order of spins or orbitals brings, so the crystal may be unstable against one.", "The hull is built from a list of measured and predicted phases of these elements, in the same method. Most of those were relaxed by a learned potential and then loosely by DFT, which in a few left the potential's cell as it was.", "In our tests the cohesive energies of 22 transition metals missed by 0.4 eV per atom on average, and a compound carries its elements' errors in proportion.", "The states at the Fermi level are averaged over about 0.1 eV.", "A label such as Ti1 counts that element's sites, in the structure's order.", "Our list of phases has no other structure of this formula, so none was compared."], "structure": {"cell": {"a": 9.622, "b": 5.558, "c": 14.732, "beta": 102.72}, "sites": [["Sc", "8f", 0.0499, 0.0805, 0.9097], ["Ti", "8f", 0.1086, 0.4104, 0.075], ["Ti", "8f", 0.2277, 0.42, 0.425], ["In", "4e", 0, 0.5326, 0.25], ["In", "8f", 0.1923, 0.1084, 0.2513], ["C", "4c", 0.25, 0.25, 0], ["C", "8f", 0.0871, 0.2611, 0.5]], "relaxed_in": "r²SCAN", "before_relaxation": {"source": "a calculated one from the Open Quantum Materials Database", "space_group": "C2/c", "cell": {"a": 9.637, "b": 5.566, "c": 14.825, "beta": 102.64}, "sites": [["Sc", "8f", 0.0505, 0.0806, 0.911], ["Ti", "8f", 0.1085, 0.4108, 0.0747], ["Ti", "8f", 0.2277, 0.4198, 0.4253], ["In", "4e", 0, 0.5396, 0.25], ["In", "8f", 0.1888, 0.1047, 0.2512], ["C", "4c", 0.25, 0.25, 0], ["C", "8f", 0.0868, 0.2602, 0.5]]}}, "values": {"formation_energy_eV_per_atom": -0.749, "energy_above_hull_meV_per_atom": 56, "cohesive_energy_eV_per_atom": 5.48, "band_gap_eV": 0.0, "states_at_fermi_level_per_eV_per_atom": 0.44, "unenhanced_sommerfeld_coefficient_mJ_per_K2_per_mol_of_atoms": 1.05, "density_g_per_cm3": 5.72, "volume_Å3_per_atom": 16.01, "magnetic_order": "none", "dimensions_of_bonding": 3, "is_polar": false, "nearest_neighbours_Å": {"Ti–C": 2.12, "Sc–C": 2.29, "In–In": 2.99}, "neighbours": {"Sc": "3 C (1 at 2.29 and 2 at 2.30 Å), 8 Ti at 3.00 to 3.25 Å, 3 In (1 at 3.12, 1 at 3.14 and 1 at 3.15 Å) and 1 Sc at 3.15 Å", "Ti1 and Ti2": "3 C at 2.12 to 2.13 Å, 5 Ti at 2.86 to 3.24 Å, 4 Sc at 3.00 to 3.25 Å and 3 In at 3.04 to 3.06 Å", "In1 and In2": "6 In (4 at 2.99 to 3.00 and 2 at 3.69 Å), 4 Ti at 3.04 to 3.06 Å and 2 Sc at 3.12 to 3.15 Å", "C1 and C2": "4 Ti at 2.12 to 2.13 Å and 2 Sc at 2.29 to 2.30 Å [CTi₄Sc₂ octahedron, angles 85 to 99°]"}, "lowest_mixture_of_other_formulas": [{"formula": "Ti3InC2", "space_group": "P6_3/mmc", "share_of_atoms": 0.667, "formation_energy_eV_per_atom": -0.887, "structure_is_by_analogy": true}, {"formula": "Sc3InC", "space_group": "Pm-3m", "share_of_atoms": 0.139, "formation_energy_eV_per_atom": -0.812, "structure_is_from": "the Materials Project"}, {"formula": "ScIn", "space_group": "P4/mmm", "share_of_atoms": 0.111, "formation_energy_eV_per_atom": -0.556, "structure_is_from": "the Materials Project"}, {"formula": "ScIn2", "space_group": "Cmmm", "share_of_atoms": 0.083, "formation_energy_eV_per_atom": -0.467, "structure_is_from": "the Materials Project"}], "energy_above_that_mixture_meV_per_atom": 56}, "notes_on_the_results": {"notes": ["Through its 3 C, Sc shares edges with 1 Sc and 2 Ti, and corners with 1 Sc (Sc–C–Sc 180°) and 8 Ti. Through its 3 C, each Ti shares edges with 1 Sc and 2 Ti, and corners with 4 Sc and 5 Ti (Ti–C–Ti 95 to 180°). That count leaves out In.", "The formation energy is relative to hcp Sc (ferromagnetic in r²SCAN, unlike the real metal; the moments lower that metal by about 40 meV per Sc atom), ω-Ti (lower in r²SCAN than its usual form), tetragonal In and graphite.", "No lower state came from starting with parallel or opposed spins."]}, "run_times": {"relaxation_and_ground_state": ["The learned potential PET-MAD, first guess at the structure, which DFT may not use (24 atoms): 15 s on 4 vCPUs (AMD EPYC).", "r²SCAN single point (24 atoms, 24 k-points, spin-polarised): 90 s on 4 vCPUs (Intel Xeon).", "r²SCAN single point, 13 runs: from 7 s (24 atoms, 96 k-points, light settings) to 81 s (48 atoms, 48 k-points, spin-polarised, light settings) on 16 vCPUs, summing to 6.7 min.", "r²SCAN relaxation, 2 runs (24 atoms): 40 s (96 k-points, 5 steps) and 78 s (243 k-points, 6 steps) on 16 vCPUs (Intel Xeon).", "r²SCAN single point with band energies (24 atoms, 120 k-points, bands at 164 k-points): 52 s on 16 vCPUs (Intel Xeon).", "Together these used 2.6 vCPU-hours."]}}